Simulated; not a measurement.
{"formula": "Ba2CaGa2P4", "space_group": "C2/m", "property": "lattice thermal conductivity", "of": {"temperature_K": 600}, "method": {"name": "the phonons' Boltzmann equation with three-phonon, four-phonon and isotope scattering, and wave-like tunnelling between branches, on forces from r²SCAN+rVV10", "program": "The DFT code, phono3py 4.13 and FourPhonon 1.3, with our own scripts for the force constants", "known_error": "In our test of r²SCAN near 300 K on 44 crystals that are bonded in three dimensions, it lay typically 13% above single crystals' measured values and 50% above polycrystals', and one in ten was off by a factor of 2."}, "notes": ["Ba and Ca are ordered here on sites with like surroundings, over which a real sample may mix them at random. The conductivity is the ordered model's. Scattering by disorder is left out, so the disordered alloy's may be several times lower, above all where it mixes unlike masses.", "The conductivity is a mean over directions, for the perfect lattice as it is at 0 K, whether or not that survives to this temperature.", "The force constants were fitted to the forces in 158 randomly displaced supercells, with Born charges found by perturbation theory with r²SCAN.", "The strongest bonds set the cubic forces' share, which says little of a loosely held atom.", "The carriers' medians are weighted by the heat that each mode carries, and that of the free path needn't be the product of the other two. These medians follow whichever modes still carry the heat, so more scattering can raise them.", "The carriers' speed along a direction is only its part that way, and the figures that name no direction are of the mean.", "Branches are counted from the lowest at each wavevector.", "The phonons' mesh has 1,350 wavevectors, and a listed mode's share of the heat is that of all its equivalent wavevectors together. The modes nearest Γ also stand for the longer waves that the mesh misses, so their shares, and those of the lowest frequencies, depend on the mesh.", "Tunnelling between branches is in the conductivity, and is left out of the shares of the heat and of the medians.", "An element's sites are numbered in the order in which the structure lists them.", "Wavevectors q are in the reciprocal axes of the conventional cell."], "caution": "The crystal's structure or ground state is in some doubt; see the notes after the results.", "structure": {"cell": {"a": 15.546, "b": 4.024, "c": 7.554, "beta": 109.68}, "sites": [["Ba", "4i", 0.1253, 0, 0.549], ["Ca", "2a", 0, 0, 0], ["Ga", "4i", 0.3331, 0, 0.0229], ["P", "4i", 0.2109, 0, 0.1758], ["P", "4i", 0.4757, 0, 0.2511]], "relaxed_in": "r²SCAN+rVV10", "starting_structure": "a calculated one from the Alexandria database"}, "values": {"conductivity_W_per_m_K": 1.5, "conductivity_by_axis_W_per_m_K": {"a": 1.1, "b": 2.2, "c": 1.1}, "principal_conductivities_W_per_m_K": [1.1, 1.3, 2.2], "isotopically_pure_conductivity_W_per_m_K": 1.5, "conductivity_in_100_nm_grains_W_per_m_K": 1.2, "conductivity_by_axis_within_one_100_nm_grain_W_per_m_K": {"a": 0.9, "b": 1.8, "c": 0.83}, "frequency_below_which_heat_is_carried_in_100_nm_grains_cm-1": {"50%": 55, "90%": 156}, "percent_of_heat_by_the_lowest_three_branches_in_100_nm_grains": 60, "lattice_thermal_diffusivity_mm2_per_s": 0.91, "isochoric_heat_capacity_MJ_per_m3_K": 1.64, "heat_carriers": {"median_free_path_nm": 14, "median_speed_km_per_s": 2.3, "median_lifetime_ps": 5.8, "percent_of_heat_capacity_that_carries_half_the_heat": 1.0}, "heat_carriers_along_the_best_direction": {"median_speed_km_per_s": 1.6, "median_lifetime_ps": 4.0, "percent_of_heat_capacity_that_carries_half_the_heat": 1.7}, "heat_carriers_along_the_worst_direction": {"median_speed_km_per_s": 1.7, "median_lifetime_ps": 7.1, "percent_of_heat_capacity_that_carries_half_the_heat": 0.36}, "frequency_below_which_heat_is_carried_cm-1": {"50%": 47, "90%": 140}, "percent_of_heat_by_frequency_cm-1": {"0 to 25": 17, "25 to 50": 36, "50 to 75": 20, "75 to 100": 10, "100 to 125": 5, "125 to 150": 3, "150 to 175": 2, "175 to 200": 1, "200 to 225": 1, "over 225": 5}, "percent_of_heat_by_branch": {"1": 18, "2": 26, "3": 24, "4": 5, "5": 4, "6": 2, "7 to 27": 20}, "modes_that_carry_the_most_heat": [{"branch": 3, "at": "q = (0, 1/15, 0)", "equivalent_wavevectors": 2, "frequency_cm-1": 28, "speed_km_per_s": 4.8, "lifetime_ps": 33, "percent_of_heat": 3.4}, {"branch": 3, "at": "q = (0, 0, 1/9)", "equivalent_wavevectors": 2, "frequency_cm-1": 26, "speed_km_per_s": 4.9, "lifetime_ps": 33, "percent_of_heat": 2.9}, {"branch": 3, "at": "q = (1/5, 1/15, 0)", "equivalent_wavevectors": 4, "frequency_cm-1": 34, "speed_km_per_s": 4.5, "lifetime_ps": 14, "percent_of_heat": 1.9}, {"branch": 2, "at": "q = (1/5, 0, −1/9)", "equivalent_wavevectors": 2, "frequency_cm-1": 15, "speed_km_per_s": 2.8, "lifetime_ps": 62, "percent_of_heat": 1.7}, {"branch": 3, "at": "q = (1/5, 1/15, −1/9)", "equivalent_wavevectors": 4, "frequency_cm-1": 35, "speed_km_per_s": 4.3, "lifetime_ps": 14, "percent_of_heat": 1.7}, {"branch": 2, "at": "q = (0, 1/15, 1/9)", "equivalent_wavevectors": 4, "frequency_cm-1": 22, "speed_km_per_s": 2.8, "lifetime_ps": 30, "percent_of_heat": 1.5}, {"branch": 3, "at": "q = (1/5, 0, 0)", "equivalent_wavevectors": 2, "frequency_cm-1": 21, "speed_km_per_s": 4.5, "lifetime_ps": 22, "percent_of_heat": 1.4}, {"branch": 3, "at": "q = (0, 1/15, 1/9)", "equivalent_wavevectors": 4, "frequency_cm-1": 34, "speed_km_per_s": 4.3, "lifetime_ps": 10, "percent_of_heat": 1.3}], "heat_capacity_weighted_anharmonic_linewidth_percent_of_frequency": 3.9, "cubic_forces_at_classical_thermal_displacements_percent_of_harmonic": 28, "four_phonon_percent_of_heat_carrying_phonons_scattering": 11, "tunnelling_percent_of_conductivity": 11}, "ground_state": {"method": "r²SCAN+rVV10", "program": "dft", "energy_above_hull_meV_per_atom": 0, "magnetic_order": "none"}, "notes_on_the_results": {"notes": ["The direction of the lowest principal value lies 34° from c.", "The conductivity would be 12% higher without four-phonon scattering, and 1% lower in the relaxation-time approximation.", "Our own correction for the longest sound waves, which phono3py's mesh samples poorly, gives 10% of the conductivity.", "The grains' walls are taken to scatter every phonon. The conductivity in grains includes 0.16 W/(m K) of tunnelling, which was calculated again with the walls' scattering added to the modes' widths. The values by axis within one grain include tunnelling.", "Tunnelling isn't calculated again for the mean values without four-phonon scattering and with one isotope of each element, but is held at 0.16 W/(m K).", "By the fitted force constants, the lowest optical mode at Γ is 59 cm⁻¹, moving the atoms mostly along b, with 99% of its kinetic energy on Ba; and the lowest mode of the waves that double the cell, at q = (0, 0, 1/2), is 38 cm⁻¹, moving the atoms mostly along b, with 51% of its kinetic energy on Ba, 25% on Ga and 17% on P (10% on P1). Under 40 cm⁻¹ the fit can be off by tens of cm⁻¹, and can hide a weak instability. A mode can be low because its atoms are heavy, so these shares needn't show which atom is held most loosely.", "A separate calculation of its harmonic spectrum, by frozen waves, found no imaginary mode at its own wavevectors.", "The remaining notes are on the crystal's structure and ground state.", "In r²SCAN+rVV10, a gap as narrow as this crystal's is often half the real one, or less."]}, "run_times": {"this_property": ["Drawing of randomly displaced supercells: 1 s on 4 vCPUs (AMD EPYC).", "r²SCAN+rVV10 single point, 162 runs: from 8 s (36 atoms, 18 k-points) to 39 s (45 atoms, 48 k-points) on 16 vCPUs, summing to 43 min.", "r²SCAN DFPT permittivity and Born charges with their ground state (9 atoms, 200 k-points, further k-points of its own for the field's response): 2.0 min on 16 vCPUs (AMD EPYC).", "phono3py and FourPhonon, phonon Boltzmann transport with three-phonon scattering and randomly sampled four-phonon processes, after a fit of force constants to given forces (9 atoms, 1,350 three-phonon q-points): 6.8 min on 16 vCPUs (AMD EPYC).", "Together these used 14 vCPU-hours."]}}